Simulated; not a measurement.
{"formula": "MgMnNi2C", "space_group": "P4/mmm", "property": "relaxed structure and formation energy", "method": {"name": "r²SCAN", "program": "dft", "known_error": "On magnetic metals in our tests, it missed measured formation enthalpies by 0.08 eV per atom and volumes by 2% on average. Its competing phases and elements may have used any of our builds. Put on one zero, their energies agreed within 0.13 meV per atom in nine of ten, but about one magnetic run in fifty ended in another state."}, "notes": ["A learned potential took the relaxation's first steps, and DFT finished it. No distortion of lower symmetry was looked for, except any that an order of spins or orbitals brings, so the crystal may be unstable against one.", "The hull is built from a list of measured and predicted phases of these elements, in the same method. Most of those were relaxed by a learned potential and then loosely by DFT, which in a few left the potential's cell as it was.", "In our tests the cohesive energies of 22 transition metals missed by 0.4 eV per atom on average, and a compound carries its elements' errors in proportion.", "The states at the Fermi level are averaged over about 0.1 eV.", "Our list of phases has no other structure of this formula, so none was compared.", "r²SCAN can give a metal moments that are too large, or that the real one lacks, and can choose the wrong order."], "structure": {"cell": {"a": 3.862, "c": 3.829}, "sites": [["Mg", "1a", 0, 0, 0], ["Mn", "1c", 0.5, 0.5, 0], ["Ni", "2e", 0, 0.5, 0.5], ["C", "1d", 0.5, 0.5, 0.5]], "relaxed_in": "r²SCAN", "before_relaxation": {"source": "a calculated one from the Alexandria database", "space_group": "P4/mmm", "cell": {"a": 3.863, "c": 3.792}, "sites": [["Mg", "1a", 0, 0, 0], ["Mn", "1c", 0.5, 0.5, 0], ["Ni", "2e", 0, 0.5, 0.5], ["C", "1d", 0.5, 0.5, 0.5]]}}, "values": {"formation_energy_eV_per_atom": -0.099, "energy_above_hull_meV_per_atom": 80, "cohesive_energy_eV_per_atom": 4.47, "band_gap_eV": 0.0, "states_at_fermi_level_per_eV_per_atom": 0.31, "unenhanced_sommerfeld_coefficient_mJ_per_K2_per_mol_of_atoms": 0.74, "density_g_per_cm3": 6.07, "volume_Å3_per_atom": 11.42, "magnetic_order": "antiferromagnetic", "kind_of_order_is_decided_in_this_method": true, "net_moment_μB_per_formula_unit": 0.0, "dimensions_of_bonding": 3, "is_polar": false, "nearest_neighbours_Å": {"Mn–C": 1.91, "Ni–C": 1.93, "Mg–Ni": 2.72}, "neighbours": {"Mg": "8 Ni at 2.72 Å and 4 Mn at 2.73 Å [cuboctahedron]", "Mn": "2 C at 1.91 Å (180° apart), 8 Ni at 2.72 Å and 4 Mg at 2.73 Å", "Ni": "2 C at 1.93 Å (180° apart), 4 Mg at 2.72 Å, 4 Mn at 2.72 Å and 4 Ni at 2.73 Å", "C": "2 Mn at 1.91 Å and 4 Ni at 1.93 Å [CMn₂Ni₄ octahedron]"}, "shortest_distances_of_other_pairs_Å": {"Mg–Mg": 3.83, "Mn–Mn": 3.83}, "lowest_mixture_of_other_formulas": [{"formula": "MnNi", "space_group": "Pm-3m", "share_of_atoms": 0.3, "formation_energy_eV_per_atom": -0.292, "structure_is_from": "the Materials Project"}, {"formula": "Mg3MnNi2", "space_group": "Fd-3m", "share_of_atoms": 0.3, "formation_energy_eV_per_atom": -0.17, "structure_is_from": "the Materials Project"}, {"formula": "Mg2Ni6C", "space_group": "Fm-3m", "share_of_atoms": 0.225, "formation_energy_eV_per_atom": -0.18, "structure_is_from": "Alexandria"}, {"formula": "C", "share_of_atoms": 0.175}], "energy_above_that_mixture_meV_per_atom": 80}, "notes_on_the_results": {"notes": ["The formation energy is relative to hcp Mg, antiferromagnetic δ-Mn (lower in r²SCAN than its usual form), ferromagnetic fcc Ni and graphite."]}, "run_times": {"relaxation_and_ground_state": ["The learned potential PET-OMat, first guess at the structure, which DFT may not use (5 atoms): 9 s on 4 vCPUs (AMD EPYC).", "r²SCAN single point, 13 runs: from 6 s (5 atoms, 150 k-points, spin-polarised) to 25 s (10 atoms, 784 k-points, spin-polarised) on 4 vCPUs (AMD EPYC), summing to 2.5 min.", "r²SCAN relaxation (5 atoms, 686 k-points, spin-polarised, 7 steps): 23 s on 4 vCPUs (AMD EPYC).", "r²SCAN relaxation (10 atoms, 320 k-points, spin-polarised, 5 steps): 11 s on 16 vCPUs (AMD EPYC).", "r²SCAN single point with band energies (10 atoms, 784 k-points, bands at 194 k-points, spin-polarised): 20 s on 16 vCPUs (AMD EPYC).", "Together these used 21 vCPU-minutes."]}}